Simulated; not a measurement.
{"formula": "Au4GaSn5", "space_group": "Immm", "property": "plasma frequency and Fermi velocity", "method": {"name": "r²SCAN", "program": "The DFT code and BoltzTraP2 26.3.1", "known_error": "In our tests on 28 metals, its plasma frequencies missed the measured ones by 13% in the median and were mostly too high, most of all in the magnets Fe and FeSn, at 1.7 and 2.6 times the measured."}, "notes": ["BoltzTraP2 interpolated the bands from 965 irreducible k-points. The sums over the Fermi surface are at 300 K, without spin–orbit coupling. The plasma frequency is Drude's, unscreened. All electrons are taken to have one mean free path λ, which isn't calculated. Correlations that make electrons heavier are left out."], "values": {"plasma_frequency_eV": 5.36, "rms_fermi_velocity_1e5_m_per_s": 8.35, "resistivity_times_mean_free_path_1e-16_ohm_m2": 15.2, "lowest_plasma_frequency_eV": 4.51, "highest_plasma_frequency_eV": 6.3, "resistivity_times_mean_free_path_along_best_axis_1e-16_ohm_m2": 11.7, "resistivity_times_mean_free_path_along_worst_axis_1e-16_ohm_m2": 20.7}, "structure": {"cell": {"a": 4.289, "b": 7.246, "c": 15.924}, "sites": [["Au", "4g", 0, 0.2146, 0], ["Au", "4i", 0, 0, 0.2943], ["Ga", "2b", 0, 0.5, 0.5], ["Sn", "2c", 0.5, 0.5, 0], ["Sn", "8l", 0, 0.2715, 0.1693]], "relaxed_in": "r²SCAN", "starting_structure": "a calculated one from the Alexandria database"}, "ground_state": {"method": "r²SCAN", "program": "dft", "energy_above_hull_meV_per_atom": 73, "magnetic_order": "none"}, "notes_on_the_results": {"notes": ["The plasma frequency is 6.30 eV along a, 5.11 along b and 4.51 along c, with a root mean square of 5.36. On their own k-mesh, these sums have 0.39 states per eV and atom at the Fermi level.", "The resistivity times λ is 11.7 × 10⁻¹⁶ Ω m² along a, 15.7 along b and 20.7 along c, with a harmonic mean of 15.2."]}, "run_times": {"this_property": ["r²SCAN single point with band energies, 7 runs (10 atoms, 200 k-points): from 13 s (bands at 77 k-points) to 36 s (bands at 965 k-points) on 16 vCPUs (AMD EPYC), summing to 2.7 min.", "BoltzTraP2, band interpolation and Boltzmann transport, 4 runs (10 atoms): from 8 s (6 bands, 77 irreducible k-points) to 15 s (7 bands, 965 irreducible k-points) on 4 vCPUs (AMD EPYC), summing to 47 s.", "Together these used 46 vCPU-minutes."]}}